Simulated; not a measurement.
{"formula": "NaGe3P3", "space_group": "Pmc2_1", "property": "relaxed structure and ground state", "method": {"name": "vdW-DF3-opt2", "program": "VASP 6.6.1", "in_general": "The crystal is relaxed with density functional theory in VASP, a plane-wave PAW code, using vdW-DF3-opt2, a nonlocal van der Waals functional, with spin. DFT starts from a learned potential's guess (PET-MAD or PET-OMat) where that lies near the starting structure, and from the starting structure too where the guess goes far. A few collinear magnetic orders are tried wherever a moment survives, and the relaxation keeps the starting symmetry unless such an order lowers it. All this is at 0 K, for perfectly ordered crystals, without zero-point energy, spin–orbit coupling or a Hubbard U. VASP gives the energies, forces and stresses, and our own optimiser moves the atoms and the cell, with the stress corrected for the finite cutoff."}, "structure": {"cell": {"a": 3.639, "b": 8.326, "c": 10.368}, "sites": [["Na", "2a", 0, 0.1318, 0], ["Ge", "2a", 0, 0.2046, 0.2808], ["Ge", "2a", 0, 0.4994, 0.8532], ["Ge", "2b", 0.5, 0.3126, 0.5876], ["P", "2a", 0, 0.2618, 0.7248], ["P", "2b", 0.5, 0.1248, 0.4201], ["P", "2b", 0.5, 0.4309, 0.9938]], "relaxed_in": "vdW-DF3-opt2", "starting_structure": "a measured one from the Crystallography Open Database", "before_relaxation": {"space_group": "Pmc2_1", "cell": {"a": 3.628, "b": 8.407, "c": 10.332}, "sites": [["Na", "2a", 0, 0.13, 0], ["Ge", "2a", 0, 0.2058, 0.277], ["Ge", "2a", 0, 0.4969, 0.8549], ["Ge", "2b", 0.5, 0.3148, 0.588], ["P", "2a", 0, 0.2654, 0.7242], ["P", "2b", 0.5, 0.1288, 0.423], ["P", "2b", 0.5, 0.4323, 0.9948]]}}, "values": {"volume_Å3_per_atom": 22.44, "density_g_per_cm3": 3.53, "formation_energy_eV_per_atom": -0.18, "band_gap_eV": 1.01, "least_direct_gap_eV": 1.38, "magnetic_order": "none"}, "measured": ["Measured at 93 K: a = 3.628 Å, b = 8.407 Å and c = 10.332 Å (Feng et al., Dalton Transactions, 2011; COD 7017702). The relaxed volume is 0.3% smaller. In the measured cell, the relaxed fractional coordinates put every atom within 0.05 Å of its measured place."], "notes_on_the_results": {"notes": ["Relaxed NaGe₃P₃: space group Pmc2_1, 14 atoms in the primitive cell, 22.44 Å³ per atom, 3.53 g/cm³", "Neighbours: Na has 5 P (2 at 2.93, 1 at 3.05 and 2 at 3.09 Å) and 1 Ge at 2.97 Å. Ge1 has 2 P at 2.42 Å, 1 Ge at 2.58 Å and 1 Na at 2.97 Å. Ge2 has 3 P (1 at 2.38 and 2 at 2.40 Å) and 1 Ge at 2.58 Å [GeP₃, with angles of 98 and 99°]. Ge3 has 4 P (1 at 2.34 and 3 at 2.35 Å) [GeP₄ tetrahedron, angles 102 to 115°]. P1 has 3 Ge (2 at 2.35 and 1 at 2.38 Å) and 1 Na at 3.05 Å. P2 and P3 have 3 Ge at 2.34 to 2.42 Å and 2 Na at 2.93 to 3.09 Å. The shortest Na–Na distance is 3.64 Å.", "Formation energy: −0.180 eV per atom, from bcc Na (space group Im-3m), Ge (space group Fd-3m) and black P (space group Cmce; measured enthalpies usually start from red P or else from white P, which lies higher).", "Magnetism: no moments survive from a start with parallel spins.", "Band gap (vdW-DF3-opt2): 1.01 eV, indirect, from the zone-boundary point k = (0, 0.5, 0) to the zone-boundary point k = (0.5, 0, 0). The least direct gap is 1.38 eV, at a point near k = (0, 0, 0.42). Here k is in the reciprocal axes of the conventional cell."]}, "run_times": {"this_calculation": ["VASP, vdW-DF3-opt2 single point, 2 runs (14 atoms): 43 s (16 k-points, spin-polarised, light settings) and 56 s (72 k-points) on 16 vCPUs (AMD EPYC).", "The learned potential PET-OMat, finite-difference Hessian to precondition DFT's relaxation (14 atoms): 8 s on 4 vCPUs (AMD EPYC).", "VASP, vdW-DF3-opt2 relaxation (14 atoms, 16 k-points, 4 steps): 1.9 min on 16 vCPUs (Intel Xeon).", "VASP, vdW-DF3-opt2 single point with band energies (14 atoms, 32 k-points, bands at 102 k-points): 2.8 min on 16 vCPUs (AMD EPYC).", "Together these used 1.7 vCPU-hours."]}}